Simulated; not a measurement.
{"series": "A metal's adatom takes a ligand from the terrace and desorbs (the metal and its face: Mo on Mo(110); the element that it takes: Br; the atoms of that element that it already has: 2; its other ligands, which are O atoms: 0)", "what_changes": "the atoms of that element on the cell's terrace", "about": "These values are gathered from the members' own records, and the series may have further members that aren't given here. A pair of members is compared in the methods that have both. The methods disagree on it if two put it in opposite orders, each by more than any stated margin, and it's otherwise too close to tell if one is within that margin. Signs are counted likewise. A percentage is null where the mean size is within the margin. Agreement between methods doesn't show that they're right.", "quantities": [{"quantity": "the reaction energy, to the product in the gas, in eV", "methods_and_checks": ["Plane-wave PAW DFT on slabs in the DFT code, with no zero-point terms. A learned potential proposed the structures, r²SCAN+rVV10 converged them, and any other method is a single point on those. This sort of step hasn't been checked against measurements. In a related check of 14 measured bonds of H, O, Cl and I atoms to metals, r²SCAN+rVV10 overbound by a mean 12% (28% in the four with a halogen), where RPBE erred by 5%. RPBE has no dispersion term, so can put a state that dispersion binds, as it does a large adsorbed molecule, far too high. The methods' agreement is therefore also counted without it."], "members": [{"member": "1", "note": "Its own record lists a doubt. One of its adsorbed product's ligands still sits in a hollow of the terrace.", "r²SCAN+rVV10": 6.57, "rev-vdW-DF2": 6.49, "RPBE": 4.46}, {"member": "4", "note": "Its own record lists a doubt.", "r²SCAN+rVV10": 6.35, "rev-vdW-DF2": 6.38, "RPBE": 4.3}], "agreement": {"margin": 0.03, "all methods but RPBE": {"on_each_member's_sign": {"agree": 2, "disagree": 0}, "on_each_pair's_order": {"agree": 1, "disagree": 0}}, "all methods": {"on_each_member's_sign": {"agree": 2, "disagree": 0}, "on_each_pair's_order": {"agree": 1, "disagree": 0}}, "rev-vdW-DF2 against r²SCAN+rVV10": {"on_each_member's_sign": {"agree": 2, "disagree": 0}, "on_each_pair's_order": {"agree": 1, "disagree": 0}, "mean_difference": -0.025, "mean_absolute_difference_as_percent_of_the_mean_size": 0.9, "mean_absolute_difference_in_changes_between_members_as_percent_of_their_mean_size": 50.0}, "RPBE against r²SCAN+rVV10": {"on_each_member's_sign": {"agree": 2, "disagree": 0}, "on_each_pair's_order": {"agree": 1, "disagree": 0}, "mean_difference": -2.08, "mean_absolute_difference_as_percent_of_the_mean_size": 32.2, "mean_absolute_difference_in_changes_between_members_as_percent_of_their_mean_size": 27.3}}}]}